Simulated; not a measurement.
{"formula": "LiAsF6·3H2O", "space_group": "P6_3mc", "property": "spin–orbit splittings at the band edges", "method": {"name": "r²SCAN with spin–orbit coupling", "program": "dft", "known_error": "In our tests on 11 semiconductors with no atom heavier than tellurium, r²SCAN's split-off energies were typically 5% under the measured ones (in Carrier and Wei, arXiv:cond-mat/0403409), while its gaps are usually too narrow, and its spin splittings have had only one test against measurement (Sakano et al., arXiv:1205.3005)."}, "notes": ["The bands, and so the gap, were made self-consistent with spin–orbit coupling, with no atom moved.", "The remaining notes are on the crystal's structure and ground state.", "The gap in r²SCAN+rVV10 is typically 20 to 30% too narrow, by our tests."], "values": {"r²SCAN_gap_without_the_coupling_eV": 4.84, "r²SCAN_gap_with_the_coupling_eV": 4.84, "valence_top_at": "K", "conduction_bottom_at": "Γ", "valence_spin_splitting_meV": 0, "conduction_spin_splitting_meV": 0, "conduction_spin_splitting_coefficient_α_eV_Å": "under 0.05"}, "structure": {"cell": {"a": 8.269, "c": 5.285}, "sites": [["Li", "2a", 0, 0, -0.0043], ["H", "12d", 0.0597, 0.3049, 0.2399], ["As", "2b", "1/3", "2/3", 0.8844], ["O", "6c", 0.1115, 0.8885, 0.2461], ["F", "6c", 0.2338, 0.7662, 0.6971], ["F", "6c", 0.4328, 0.5672, 0.076]], "relaxed_in": "r²SCAN+rVV10", "starting_structure": "a calculated one from the Materials Project"}, "ground_state": {"method": "r²SCAN+rVV10", "program": "dft", "energy_above_hull_meV_per_atom": 0, "magnetic_order": "none"}, "notes_on_the_results": {"notes": ["Without the coupling, the valence edge at K has three levels within 191 meV. With it, the second pair of levels there lies 191 meV lower than the first, and the third 191 meV lower. The closest fit to one threefold level has a split-off energy of under 1 meV. That doesn't count as a value, since unrelated levels can fit so small an energy by chance.", "Without the coupling, the conduction edge isn't a threefold level that lies clear of the other bands, so it gets no split-off energy.", "Spins at the valence edge: the band's two branches lie within 1 meV of each other. The edge is a valley away from the k-points at which time reversal makes them meet, so it has no linear coefficient.", "Spins at the conduction edge: the band's two branches lie within 1 meV of each other. Near Γ they have no splitting that is linear in k, or one with a coefficient under 0.05 eV Å."]}, "run_times": {"this_property": ["r²SCAN single point (34 atoms, 45 k-points): 14 s on 4 vCPUs (AMD EPYC).", "r²SCAN single point (34 atoms, 175 k-points): 9 s on 16 vCPUs (AMD EPYC).", "r²SCAN single point with band energies (34 atoms, 45 k-points, bands at 45 k-points): 16 s on 16 vCPUs (AMD EPYC).", "r²SCAN single point with band energies (34 atoms, 45 k-points, bands at 12 k-points): 34 s on 4 vCPUs (Intel Xeon).", "r²SCAN+SOC single point with band energies (34 atoms, 45 k-points, with a search for the band edges over many further k-points): 52 s on 16 vCPUs (AMD EPYC).", "Together these used 24 vCPU-minutes."]}}